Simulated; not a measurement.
{"formula": "CsCdCl3", "space_group": "Pm-3m", "property": "orbital make-up of the electronic states", "method": {"name": "r²SCAN+rVV10, with Löwdin's projections of the states", "program": "our DFT code", "known_error": "In our tests on 61 crystals, our DFT code and VASP agreed within 0.05 eV on a centre and 1 point on a share nine times in ten, but another choice of orbitals often changes a share by 10 to 60% of itself, and typically moves a centre by 0.1 eV, or by 0.3 for an early metal's d and 0.7 for a metal's p."}, "notes": ["Our DFT code projects the states on free atoms' orbitals, made orthogonal by Löwdin's method, and our own script averages over energy, so counts and shares are approximate.", "A shell's centre is the mean energy of the middle 80% of its filled states, over all its element's atoms, and its marks are the means around their 10% and 90% points. Its count includes its share of the bonds, so a formally empty shell has one too.", "In our tests against measurement (in arXiv:1505.05245 and arXiv:2007.11150), r²SCAN put the d states of Zn and Cd 1.6 to 3.2 eV too high.", "Energies are from the valence-band top, and states are counted down to −17 eV. A shell may have gaps between its marks, so its centre is a mean and needn't be a level. Weight in a distant band can pull a mark far out, and the centre too.", "The shares of the highest filled and the lowest empty state are means over any states that are degenerate with them. Those within 0.3 eV can differ, since a flatter band nearby can outweigh that state.", "The empty d shell of Cs isn't projected on, so the other atoms' shares take in part of that weight.", "These states are calculated without spin–orbit coupling, which would split Cs 5p.", "The remaining notes are on the crystal's structure and ground state.", "The gap of a halide in r²SCAN+rVV10 is typically 25 to 35% too narrow, by our tests."], "caution": "Some of these results are doubtful; see the notes after them.", "structure": {"cell": {"a": 5.218}, "sites": [["Cs", "1a", 0, 0, 0], ["Cd", "1b", 0.5, 0.5, 0.5], ["Cl", "3c", 0, 0.5, 0.5]], "relaxed_in": "r²SCAN+rVV10", "starting_structure": "a calculated one from the Materials Project"}, "values": {"filled_shells": {"Cs 5p": {"electrons_per_atom": 6.0, "centre_eV": -5.91, "lower_mark_eV": -6.0, "upper_mark_eV": -5.8}, "Cd 4d": {"electrons_per_atom": 10.0, "centre_eV": -6.73, "lower_mark_eV": -7.1, "upper_mark_eV": -6.1}, "Cl 3p": {"electrons_per_atom": 5.7, "centre_eV": -1.26, "lower_mark_eV": -3.4, "upper_mark_eV": -0.4}}, "shares_within_0.3_eV_of_the_valence_band_top_percent": {"Cl 3p": 92, "Cd 4d": 7, "the rest": 1}, "shares_within_0.3_eV_of_the_conduction_band_bottom_percent": {"Cl 3p": 4, "the rest": 96}, "shares_of_the_highest_filled_state_percent": {"Cl 3p": 89, "Cd 4d": 11}, "shares_of_the_lowest_empty_state_percent": {"the rest": 100}}, "ground_state": {"method": "r²SCAN+rVV10", "program": "our DFT code", "energy_above_hull_meV_per_atom": 0, "magnetic_order": "none"}, "notes_on_the_results": {"notes": ["The highest energy at which Cs 5p holds most of the states is −5.79 eV, and the next band begins 0.90 eV above that.", "The rest of the states lies in shells that aren't named, such as most elements' outer s, or in no orbital, as between the atoms. At the conduction-band bottom it is so large that the named shells are a poor description. Most metals' empty p shells aren't projected on, so their neighbours' counts and shares take in part of that weight."]}, "run_times": {"this_property": ["Our DFT code, r²SCAN+rVV10 single point with density of states (5 atoms, 5×5×5 k-mesh, 11×11×11 k-mesh for the density of states): 8 s on 4 vCPUs (AMD EPYC)."]}}